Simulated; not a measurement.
{"formula": "CrAl4", "space_group": "I4/m", "property": "magnetic ground state among collinear orders", "method": {"name": "r²SCAN", "program": "dft", "known_error": "On metals of V to Ni other than oxides and halides in our tests, it told rightly whether a magnet has a net moment or is an antiferromagnet in 82 of 96, made strong magnets' net moments 14% too large on average, and gave moments to 13 of 22 that have no magnetic order. Its competing phases and elements may have used any of our builds. Put on one zero, their energies agreed within 0.13 meV per atom in nine of ten, but about one magnetic run in fifty ended in another state."}, "notes": ["The moments are spins alone, and a site's is that within a sphere whose radius is about 0.4 of its atom's shortest bond.", "r²SCAN puts the magnetic metals Cr, Fe and Co too low in energy beside many of their compounds, so one that has been made can seem unstable, most of all where that element is among its competing phases.", "Plain r²SCAN's moments in the antiferromagnetic metals that we tested were about right where the measured ones are large, but 1 to 2 μB too high where those are about 2 μB or less. Plain r²SCAN also gives moments, small or large, to many metals that have no magnetic order."], "caution": "Some of these results are doubtful; see the notes after them.", "values": {"magnetic_order": "antiferromagnetic", "kind_of_order_is_decided_in_this_method": true, "net_moment_μB_per_formula_unit": 0.0, "site_moments_μB": {"Cr": [2.77, -2.77], "Al": [0.03, -0.03]}, "list_of_orders": [{"order": "the ground state's order (spins opposed in none of the Cr–Cr pairs at 3.81 Å, all at 4.82 Å and none at 6.25 Å)", "energy_meV_per_magnetic_atom": -105}, {"order": "spins opposed in all of the Cr–Cr pairs at 3.81 Å, half at 4.82 Å and none at 6.25 Å", "energy_meV_per_magnetic_atom": -30}, {"order": "spins opposed in none of the Cr–Cr pairs at 3.81 Å, half at 4.82 Å and all at 6.25 Å", "energy_meV_per_magnetic_atom": -5.2}, {"order": "parallel spins", "energy_meV_per_magnetic_atom": 0}]}, "structure": {"cell": {"a": 6.296, "c": 3.793}, "sites": [["Cr", "2a", 0, 0, 0], ["Al", "8h", 0.2035, 0.3952, 0]], "relaxed_in": "r²SCAN", "starting_structure": "a calculated one from the Alexandria database"}, "ground_state": {"method": "r²SCAN", "program": "dft", "energy_above_hull_meV_per_atom": 58}, "notes_on_the_results": {"notes": ["By their coarse meshes of k-points, the list's energies can be several meV off.", "Spins are parallel out to 3.79 Å, and opposed in all of the Cr–Cr pairs at 4.84 Å and in none at 6.30 Å. The spins form alternating (100) layers, 3.1 Å apart.", "This is the lowest state found from 11 collinear starts. The list's distances and energies, per Cr, are from rougher runs with fewer k-points, on the structure relaxed from parallel spins. With the two compared states relaxed and with the full k-points, this state lies 116 meV per Cr below parallel spins. The list leaves out further states, from +25 up."]}}